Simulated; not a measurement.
{"formula": "Cs3SbCl7", "space_group": "P4/mbm", "property": "Bader charges", "method": {"name": "r²SCAN+rVV10, with Bader's analysis of the density", "program": "our DFT code", "known_error": "In our tests on over 100 crystals, our DFT code's and VASP's mean charges of an element differed by 0.01 e in the median, and by about 0.3 e at most, in perchlorates, where our DFT code's match a calculation with all the electrons."}, "notes": ["Sites are numbered by element in the order of the structure's list, and are given only where an element's atoms differ by 0.05 e or more.", "A Bader charge is not an oxidation state: in a salt it's usually smaller, and in an alloy it also counts how the atoms share the space.", "Our own script averages the atoms' charges, and gives any maximum of the density on a bond between two like atoms of a non-metal or metalloid to those atoms.", "The values leave out spin–orbit coupling.", "The remaining notes are on the crystal's structure and ground state.", "r²SCAN+rVV10 can choose the wrong magnetic order, or give one to a crystal that really has none."], "caution": "The crystal's structure or ground state is in some doubt; see the notes after the results.", "values": {"mean_charges_e": {"Cs": 0.88, "Sb": 1.96, "Cl": -0.66}, "charges_of_unlike_sites_e": {"Cl1": -0.87, "Cl2": -0.61, "Cl3": -0.63}, "mean_basin_volumes_Å3": {"Cs": 39.4, "Sb": 14.9, "Cl": 34.0}}, "structure": {"cell": {"a": 10.089, "c": 7.3}, "sites": [["Cs", "2a", 0, 0, 0], ["Cs", "4h", 0.1764, 0.6764, 0.5], ["Sb", "2d", 0, 0.5, 0], ["Cl", "2b", 0, 0, 0.5], ["Cl", "4g", 0.1753, 0.6753, 0], ["Cl", "8k", 0.3776, 0.8776, 0.2479]], "relaxed_in": "r²SCAN+rVV10", "starting_structure": "a calculated one from the Alexandria database"}, "ground_state": {"method": "r²SCAN+rVV10", "program": "our DFT code", "energy_above_hull_meV_per_atom": 45, "magnetic_order": "antiferromagnetic"}, "notes_on_the_results": {"notes": ["The remaining notes are on the crystal's structure and ground state.", "In r²SCAN+rVV10, a gap as narrow as this crystal's is often half the real one, or less.", "By the formula's charges, its Sb has a partly filled s shell, so in the real crystal those ions may split into two valences, and have no moments. In our tests the lowest forms of BaBiO₃, SrBiO₃ and BiO₂ had two Bi sites and no moments."]}, "run_times": {"this_property": ["Our DFT code, r²SCAN+rVV10 single point with Bader charges (44 atoms, 36 k-points, spin-polarised): 88 s on 16 vCPUs (Intel Xeon)."]}}